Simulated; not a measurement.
{"series": "H replaced by X (13.7 per nm², or 3/4 for each (1×1) cell of the unreconstructed face), on diamond(111), with one H on each top C atom", "what_changes": "the halogen X", "about": "These values are gathered from the members' own records, and the series may have further members that aren't given here. A pair of members is compared in the methods that have both. The methods disagree on it if two put it in opposite orders, each by more than any stated margin, and it's otherwise too close to tell if one is within that margin. Signs are counted likewise. A percentage is null where the mean size is within the margin. Agreement between methods doesn't show that they're right.", "quantities": [{"quantity": "the mean energy of H(surface) + HX(g) → X(surface) + H₂(g), in eV", "methods_and_checks": ["r²SCAN+rVV10, on the lowest structures that a search on learned potentials and DFT's relaxations found. A mean or a change counts from the starting surface. RPBE, rev-vdW-DF2 and HSE06 are single points on the r²SCAN+rVV10 structures and lattice, and of those only rev-vdW-DF2 has dispersion. The cell keeps the untreated lattice, so a modified layer can be strained. Energies have no zero-point, thermal or spin–orbit terms, and none is a barrier. Against measurements, r²SCAN+rVV10 overbound atoms on metals by a mean 12% of their bonds (28% for halogens), where RPBE erred by 5%, and its shifts of levels were off by 38%. Both missed our marks. No binding energy was checked on a semiconductor."], "members": [{"member": "F", "note": "The added atoms lie on the surface, and break none of its back bonds.", "r²SCAN+rVV10": 0.95, "RPBE": 1.24, "rev-vdW-DF2": 0.98, "HSE06": 1.21}, {"member": "Cl", "note": "The added atoms lie on the surface, and break none of its back bonds. Formed, and still on the surface: 2 HCl. Its own record lists a doubt.", "r²SCAN+rVV10": 2.11, "RPBE": 2.5, "rev-vdW-DF2": 2.03, "HSE06": 2.45}, {"member": "Br", "note": "Back bonds broken in the cell, besides those of the atoms that were exchanged: 40. Added atoms that lie beneath a neighbour: 1. Atoms other than H, N, O, S and halogens that lie over 1.2 Å from the starting places that they best match: 24 C (up to 5.3 Å; 16 lifted by over 1.5 Å, and at most 4.7). With so many moved, another matching of the atoms could give far fewer broken and new bonds. New bonds among the surface's own atoms: 28 C–C. Formed, and still on the surface: 2 HBr.", "r²SCAN+rVV10": 2.18, "RPBE": 2.18, "rev-vdW-DF2": 2.14, "HSE06": 2.56}, {"member": "I", "note": "Back bonds broken in the cell, besides those of the atoms that were exchanged: 34. Added atoms that lie beneath a neighbour: 0. Atoms other than H, N, O, S and halogens that lie over 1.2 Å from the starting places that they best match: 18 C (up to 3.6 Å; 16 lifted by over 1.5 Å, and at most 2.8). With so many moved, another matching of the atoms could give far fewer broken and new bonds. New bonds among the surface's own atoms: 18 C–C. Of the added I, 8 pairs lie only 3.22 to 3.32 Å apart, against 2.67 in I₂(g). That is beyond our limit for a bond, and they may be partly bonded or only crowded. DFT also reached a lower structure, which doesn't count, as I had come off it. The lowest that doesn't count lies 2.32 eV a cell below this one (6% of the first reaction's size). Its own record lists a doubt.", "r²SCAN+rVV10": 3.06, "RPBE": 3.36, "rev-vdW-DF2": 2.88, "HSE06": 3.63}], "agreement": {"margin": 0.03, "all methods": {"on_each_member's_sign": {"agree": 4, "disagree": 0}, "on_each_pair's_order": {"agree": 5, "disagree": 1}}, "RPBE against r²SCAN+rVV10": {"on_each_member's_sign": {"agree": 4, "disagree": 0}, "on_each_pair's_order": {"agree": 5, "disagree": 1}, "mean_difference": 0.245, "mean_absolute_difference_as_percent_of_the_mean_size": 11.8, "mean_absolute_difference_in_changes_between_members_as_percent_of_their_mean_size": 18.4}, "rev-vdW-DF2 against r²SCAN+rVV10": {"on_each_member's_sign": {"agree": 4, "disagree": 0}, "on_each_pair's_order": {"agree": 6, "disagree": 0}, "mean_difference": -0.0675, "mean_absolute_difference_as_percent_of_the_mean_size": 4.0, "mean_absolute_difference_in_changes_between_members_as_percent_of_their_mean_size": 10.5}, "HSE06 against r²SCAN+rVV10": {"on_each_member's_sign": {"agree": 4, "disagree": 0}, "on_each_pair's_order": {"agree": 6, "disagree": 0}, "mean_difference": 0.388, "mean_absolute_difference_as_percent_of_the_mean_size": 18.7, "mean_absolute_difference_in_changes_between_members_as_percent_of_their_mean_size": 15.2}}}, {"quantity": "the rise of the vacuum level over the slab's inside, in eV", "methods_and_checks": [{"for": ["F", "Cl"], "about": "r²SCAN+rVV10, on the lowest structures that a search on learned potentials and DFT's relaxations found. A mean or a change counts from the starting surface. RPBE, rev-vdW-DF2 and HSE06 are single points on the r²SCAN+rVV10 structures and lattice, and of those only rev-vdW-DF2 has dispersion. The cell keeps the untreated lattice, so a modified layer can be strained. Energies have no zero-point, thermal or spin–orbit terms, and none is a barrier. Against measurements, r²SCAN+rVV10 overbound atoms on metals by a mean 12% of their bonds (28% for halogens), where RPBE erred by 5%, and its shifts of levels were off by 38%. Both missed our marks. No binding energy was checked on a semiconductor."}, {"for": ["Br", "I"], "about": "r²SCAN+rVV10, on the lowest structures that a search on learned potentials and DFT's relaxations found. A mean or a change counts from the starting surface. RPBE, rev-vdW-DF2 and HSE06 are single points on the r²SCAN+rVV10 structures and lattice, and of those only rev-vdW-DF2 has dispersion. The cell keeps the untreated lattice, so a modified layer can be strained. Energies have no zero-point, thermal or spin–orbit terms, and none is a barrier. Against measurements, r²SCAN+rVV10 overbound atoms on metals by a mean 12% of their bonds (28% for halogens), where RPBE erred by 5%, and its shifts of levels were off by 38%. Both missed our marks. No binding energy was checked on a semiconductor. A rebuilt layer's shift of levels depends on the structure that its search ended in, which all the methods share. In 76 such layers a second search moved it by a mean 22% (0.24 eV) in r²SCAN+rVV10, and by up to 2 eV, with a change of sign. It moved 78 plain overlayers' shifts by a mean 4%, and seven of those by 0.05 to 0.5 eV."}], "members": [{"member": "F", "r²SCAN+rVV10": 3.71, "RPBE": 3.55, "rev-vdW-DF2": 3.57, "HSE06": 3.93}, {"member": "Cl", "note": "Its own record lists a doubt.", "r²SCAN+rVV10": 3.41, "RPBE": 3.28, "rev-vdW-DF2": 3.16, "HSE06": 3.51}, {"member": "Br", "r²SCAN+rVV10": 2.41, "RPBE": 2.32, "rev-vdW-DF2": 2.2, "HSE06": 2.5}, {"member": "I", "note": "Its own record lists a doubt.", "r²SCAN+rVV10": 1.78, "RPBE": 1.59, "rev-vdW-DF2": 1.49, "HSE06": 1.95}], "agreement": {"margin": 0.03, "all methods": {"on_each_member's_sign": {"agree": 4, "disagree": 0}, "on_each_pair's_order": {"agree": 6, "disagree": 0}}, "RPBE against r²SCAN+rVV10": {"on_each_member's_sign": {"agree": 4, "disagree": 0}, "on_each_pair's_order": {"agree": 6, "disagree": 0}, "mean_difference": -0.143, "mean_absolute_difference_as_percent_of_the_mean_size": 5.0, "mean_absolute_difference_in_changes_between_members_as_percent_of_their_mean_size": 4.9}, "rev-vdW-DF2 against r²SCAN+rVV10": {"on_each_member's_sign": {"agree": 4, "disagree": 0}, "on_each_pair's_order": {"agree": 6, "disagree": 0}, "mean_difference": -0.223, "mean_absolute_difference_as_percent_of_the_mean_size": 7.9, "mean_absolute_difference_in_changes_between_members_as_percent_of_their_mean_size": 7.2}, "HSE06 against r²SCAN+rVV10": {"on_each_member's_sign": {"agree": 4, "disagree": 0}, "on_each_pair's_order": {"agree": 6, "disagree": 0}, "mean_difference": 0.145, "mean_absolute_difference_as_percent_of_the_mean_size": 5.1, "mean_absolute_difference_in_changes_between_members_as_percent_of_their_mean_size": 6.8}}}, {"quantity": "the energy to take off CX(g), in eV", "methods_and_checks": ["r²SCAN+rVV10. Each value is one local removal from the lowest structure that a search found, with ligands from within 5 Å. What stays behind was only relaxed, so a value is an upper bound, and can jump by several eV between members with the atom that was within reach and how well its hole heals. All the methods share those structures, so their agreement doesn't make such a jump a trend in etching. None has been checked against a measurement. RPBE, rev-vdW-DF2 and HSE06 are single points on the r²SCAN+rVV10 structures and lattice, and of those only rev-vdW-DF2 has dispersion. The cell keeps the untreated lattice, so a modified layer can be strained. Energies have no zero-point, thermal or spin–orbit terms, and none is a barrier."], "members": [{"member": "F", "note": "Bonds cut: 3 C–C. It had 1 of its 1 ligand already.", "r²SCAN+rVV10": 9.38, "RPBE": 8.11, "rev-vdW-DF2": 9.23, "HSE06": 9.47}, {"member": "Cl", "note": "Bonds cut: 3 C–C and 1 C–Cl. It had none of its 1 ligand, and took 1 from other atoms. Its own record lists a doubt.", "r²SCAN+rVV10": 5.73, "RPBE": 3.91, "rev-vdW-DF2": 5.48, "HSE06": 5.7}], "agreement": {"margin": 0.03, "all methods": {"on_each_member's_sign": {"agree": 2, "disagree": 0}, "on_each_pair's_order": {"agree": 1, "disagree": 0}}, "RPBE against r²SCAN+rVV10": {"on_each_member's_sign": {"agree": 2, "disagree": 0}, "on_each_pair's_order": {"agree": 1, "disagree": 0}, "mean_difference": -1.55, "mean_absolute_difference_as_percent_of_the_mean_size": 20.5, "mean_absolute_difference_in_changes_between_members_as_percent_of_their_mean_size": 15.1}, "rev-vdW-DF2 against r²SCAN+rVV10": {"on_each_member's_sign": {"agree": 2, "disagree": 0}, "on_each_pair's_order": {"agree": 1, "disagree": 0}, "mean_difference": -0.2, "mean_absolute_difference_as_percent_of_the_mean_size": 2.6, "mean_absolute_difference_in_changes_between_members_as_percent_of_their_mean_size": 2.7}, "HSE06 against r²SCAN+rVV10": {"on_each_member's_sign": {"agree": 2, "disagree": 0}, "on_each_pair's_order": {"agree": 1, "disagree": 0}, "mean_difference": 0.03, "mean_absolute_difference_as_percent_of_the_mean_size": 0.8, "mean_absolute_difference_in_changes_between_members_as_percent_of_their_mean_size": 3.3}}}, {"quantity": "the energy to take off CX₂(g), in eV", "methods_and_checks": ["r²SCAN+rVV10. Each value is one local removal from the lowest structure that a search found, with ligands from within 5 Å. What stays behind was only relaxed, so a value is an upper bound, and can jump by several eV between members with the atom that was within reach and how well its hole heals. All the methods share those structures, so their agreement doesn't make such a jump a trend in etching. None has been checked against a measurement. RPBE, rev-vdW-DF2 and HSE06 are single points on the r²SCAN+rVV10 structures and lattice, and of those only rev-vdW-DF2 has dispersion. The cell keeps the untreated lattice, so a modified layer can be strained. Energies have no zero-point, thermal or spin–orbit terms, and none is a barrier."], "members": [{"member": "F", "note": "Bonds cut: 3 C–C and 1 C–F. It had 1 of its 2 ligands, and took 1 from other atoms.", "r²SCAN+rVV10": 8.36, "RPBE": 6.57, "rev-vdW-DF2": 7.89, "HSE06": 8.31}, {"member": "Cl", "note": "Bonds cut: 3 C–C and 2 C–Cl. It had none of its 2 ligands, and took 2 from other atoms. Its own record lists a doubt.", "r²SCAN+rVV10": 3.9, "RPBE": 1.47, "rev-vdW-DF2": 3.76, "HSE06": 3.67}, {"member": "Br", "note": "Bonds cut: 2 C–C. It had 2 of its 2 ligands already.", "r²SCAN+rVV10": 6.73, "RPBE": 5.06, "rev-vdW-DF2": 6.31, "HSE06": 6.59}, {"member": "I", "note": "Bonds cut: 2 C–C and 4 C–I. It had 1 of its 2 ligands, and took 1 from other atoms. Its own record lists a doubt.", "r²SCAN+rVV10": -0.33, "RPBE": -2.87, "rev-vdW-DF2": -0.07, "HSE06": -0.86}], "agreement": {"margin": 0.03, "all methods": {"on_each_member's_sign": {"agree": 4, "disagree": 0}, "on_each_pair's_order": {"agree": 6, "disagree": 0}}, "RPBE against r²SCAN+rVV10": {"on_each_member's_sign": {"agree": 4, "disagree": 0}, "on_each_pair's_order": {"agree": 6, "disagree": 0}, "mean_difference": -2.11, "mean_absolute_difference_as_percent_of_the_mean_size": 43.6, "mean_absolute_difference_in_changes_between_members_as_percent_of_their_mean_size": 11.2}, "rev-vdW-DF2 against r²SCAN+rVV10": {"on_each_member's_sign": {"agree": 4, "disagree": 0}, "on_each_pair's_order": {"agree": 6, "disagree": 0}, "mean_difference": -0.193, "mean_absolute_difference_as_percent_of_the_mean_size": 6.7, "mean_absolute_difference_in_changes_between_members_as_percent_of_their_mean_size": 8.5}, "HSE06 against r²SCAN+rVV10": {"on_each_member's_sign": {"agree": 4, "disagree": 0}, "on_each_pair's_order": {"agree": 6, "disagree": 0}, "mean_difference": -0.237, "mean_absolute_difference_as_percent_of_the_mean_size": 4.9, "mean_absolute_difference_in_changes_between_members_as_percent_of_their_mean_size": 5.3}}}, {"quantity": "the energy to take off CX₄(g), in eV", "methods_and_checks": ["r²SCAN+rVV10. Each value is one local removal from the lowest structure that a search found, with ligands from within 5 Å. What stays behind was only relaxed, so a value is an upper bound, and can jump by several eV between members with the atom that was within reach and how well its hole heals. All the methods share those structures, so their agreement doesn't make such a jump a trend in etching. None has been checked against a measurement. RPBE, rev-vdW-DF2 and HSE06 are single points on the r²SCAN+rVV10 structures and lattice, and of those only rev-vdW-DF2 has dispersion. The cell keeps the untreated lattice, so a modified layer can be strained. Energies have no zero-point, thermal or spin–orbit terms, and none is a barrier."], "members": [{"member": "F", "note": "Bonds cut: 3 C–F and 3 C–C. It had 1 of its 4 ligands, and took 3 from other atoms.", "r²SCAN+rVV10": 7.68, "RPBE": 5.62, "rev-vdW-DF2": 7.42, "HSE06": 7.42}, {"member": "Cl", "note": "Bonds cut: 3 C–C, 1 Cl–H and 2 C–Cl. It had 1 of its 4 ligands, and took 3 from other atoms. Its own record lists a doubt.", "r²SCAN+rVV10": 1.1, "RPBE": -1.5, "rev-vdW-DF2": 1.07, "HSE06": 0.49}, {"member": "I", "note": "Bonds cut: 2 C–C and 6 C–I. It had 1 of its 4 ligands, and took 3 from other atoms. Its own record lists a doubt.", "r²SCAN+rVV10": -3.84, "RPBE": -7.52, "rev-vdW-DF2": -3.15, "HSE06": -5.24}], "agreement": {"margin": 0.03, "all methods": {"on_each_member's_sign": {"agree": 2, "disagree": 1}, "on_each_pair's_order": {"agree": 3, "disagree": 0}}, "RPBE against r²SCAN+rVV10": {"on_each_member's_sign": {"agree": 2, "disagree": 1}, "on_each_pair's_order": {"agree": 3, "disagree": 0}, "mean_difference": -2.78, "mean_absolute_difference_as_percent_of_the_mean_size": 66.1, "mean_absolute_difference_in_changes_between_members_as_percent_of_their_mean_size": 14.1}, "rev-vdW-DF2 against r²SCAN+rVV10": {"on_each_member's_sign": {"agree": 3, "disagree": 0}, "on_each_pair's_order": {"agree": 3, "disagree": 0}, "mean_difference": 0.133, "mean_absolute_difference_as_percent_of_the_mean_size": 7.8, "mean_absolute_difference_in_changes_between_members_as_percent_of_their_mean_size": 8.2}, "HSE06 against r²SCAN+rVV10": {"on_each_member's_sign": {"agree": 3, "disagree": 0}, "on_each_pair's_order": {"agree": 3, "disagree": 0}, "mean_difference": -0.757, "mean_absolute_difference_as_percent_of_the_mean_size": 18.0, "mean_absolute_difference_in_changes_between_members_as_percent_of_their_mean_size": 9.9}}}]}